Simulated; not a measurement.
{"series": "A radical breaks one of a surface atom's bonds (the etchant: H; the surface: Ge(110), with one H on each top Ge atom; the site: 1; the atom's end groups: H; the atom's bonds to the solid: 3; the atom that the radical attacks: the reacting one; the kind of bond: one to the solid)", "what_changes": "the bond", "about": "These values are gathered from the members' own records, and the series may have further members that aren't given here. A pair of members is compared in the methods that have both. The methods disagree on it if two put it in opposite orders, each by more than any stated margin, and it's otherwise too close to tell if one is within that margin. Signs are counted likewise. A percentage is null where the mean size is within the margin. Agreement between methods doesn't show that they're right.", "quantities": [{"quantity": "the reaction energy, in eV", "methods_and_checks": [{"for": ["to *Ge (a back bond)"], "about": "Plane-wave PAW DFT on slabs in VASP 6.6.1, with no zero-point terms. A learned potential proposed the structures, r²SCAN+rVV10 converged them, and any other method is a single point on those. For five abstractions of H from silanes and germane by H or Br atoms in the gas, whose measured activation energies are 0.03 to 0.22 eV, r²SCAN+rVV10 and HSE06-D3(BJ) gave no barrier, and CCSD(T) on r²SCAN+rVV10's paths was 67% too low, so all missed our mark. The highest step of one atom's removal didn't predict the measured activation energies of eight whole etches of Si and SiO₂, and missed our mark. Three of those, all by halogens or their atoms, had a stage for which no path to a stable product was found, and the other five were off by 0.8 eV on average (about 80%). These checks, and any counts of repeated searches, are from calculations in our DFT code, another code. The quickest 26 of 28 steps that were searched afresh in both codes had the same sort of outcome, though in one a search found only a part of the path. Their r²SCAN+rVV10 barriers and other energies differed by a mean 0.018 eV (under 2%), and by at most 0.05 eV but for two reaction energies (0.13 and 0.28 eV), whose searches probably found different products. The other 2 weren't compared. RPBE has no dispersion term, so can put a state that dispersion binds, as it does a large adsorbed molecule, far too high. The methods' agreement is therefore also counted without it. A value “on a cluster” is a hybrid's on the slab, corrected to the named method on a cluster that is cut from it, and so isn't independent of that hybrid's."}, {"for": ["to *GeH (a chain bond)"], "about": "Plane-wave PAW DFT on slabs in VASP 6.6.1, with no zero-point terms. A learned potential proposed the structures, r²SCAN+rVV10 converged them, and any other method is a single point on those. For five abstractions of H from silanes and germane by H or Br atoms in the gas, whose measured activation energies are 0.03 to 0.22 eV, r²SCAN+rVV10 and HSE06-D3(BJ) gave no barrier, and CCSD(T) on r²SCAN+rVV10's paths was 67% too low, so all missed our mark. The highest step of one atom's removal didn't predict the measured activation energies of eight whole etches of Si and SiO₂, and missed our mark. Three of those, all by halogens or their atoms, had a stage for which no path to a stable product was found, and the other five were off by 0.8 eV on average (about 80%). These checks, and any counts of repeated searches, are from calculations in our DFT code, another code. The quickest 26 of 28 steps that were searched afresh in both codes had the same sort of outcome, though in one a search found only a part of the path. Their r²SCAN+rVV10 barriers and other energies differed by a mean 0.018 eV (under 2%), and by at most 0.05 eV but for two reaction energies (0.13 and 0.28 eV), whose searches probably found different products. The other 2 weren't compared. RPBE has no dispersion term, so can put a state that dispersion binds, as it does a large adsorbed molecule, far too high. The methods' agreement is therefore also counted without it."}], "members": [{"member": "to *Ge (a back bond)", "note": "Its own record lists a doubt.", "r²SCAN+rVV10": -1.01, "HSE06-D3(BJ)": -0.92, "rev-vdW-DF2": -1.17, "RPBE": -1.07, "ωB97M-V on a cluster": -1.02}, {"member": "to *GeH (a chain bond)", "note": "Its own record lists a doubt. A search for the etchant's first reaction there has a record of its own. It's to the lowest product found. The first search's product gives -0.58 eV in r²SCAN+rVV10.", "r²SCAN+rVV10": -0.64, "HSE06-D3(BJ)": -0.58, "rev-vdW-DF2": -0.74, "RPBE": -0.46}], "agreement": {"margin": 0.03, "all methods but RPBE and ωB97M-V on a cluster": {"on_each_member's_sign": {"agree": 2, "disagree": 0}, "on_each_pair's_order": {"agree": 1, "disagree": 0}}, "all methods": {"on_each_member's_sign": {"agree": 2, "disagree": 0}, "on_each_pair's_order": {"agree": 1, "disagree": 0}}, "HSE06-D3(BJ) against r²SCAN+rVV10": {"on_each_member's_sign": {"agree": 2, "disagree": 0}, "on_each_pair's_order": {"agree": 1, "disagree": 0}, "mean_difference": 0.075, "mean_absolute_difference_as_percent_of_the_mean_size": 9.1, "mean_absolute_difference_in_changes_between_members_as_percent_of_their_mean_size": 8.1}, "rev-vdW-DF2 against r²SCAN+rVV10": {"on_each_member's_sign": {"agree": 2, "disagree": 0}, "on_each_pair's_order": {"agree": 1, "disagree": 0}, "mean_difference": -0.13, "mean_absolute_difference_as_percent_of_the_mean_size": 15.8, "mean_absolute_difference_in_changes_between_members_as_percent_of_their_mean_size": 16.2}, "RPBE against r²SCAN+rVV10": {"on_each_member's_sign": {"agree": 2, "disagree": 0}, "on_each_pair's_order": {"agree": 1, "disagree": 0}, "mean_difference": 0.06, "mean_absolute_difference_as_percent_of_the_mean_size": 14.5, "mean_absolute_difference_in_changes_between_members_as_percent_of_their_mean_size": 64.9}}}]}